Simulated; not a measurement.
{"formula": "Ta4NbMo", "space_group": "C2/m", "property": "orbital make-up of the electronic states", "method": {"name": "r²SCAN, with Löwdin's projections of the states", "program": "our DFT code", "known_error": "In our tests on 61 crystals, our DFT code and VASP agreed within 0.05 eV on a centre and 1 point on a share nine times in ten, but another choice of orbitals often changes a share by 10 to 60% of itself, and typically moves a centre by 0.1 eV, or by 0.3 for an early metal's d and 0.7 for a metal's p."}, "notes": ["Our DFT code projects the states on free atoms' orbitals, made orthogonal by Löwdin's method, and our own script averages over energy, so counts and shares are approximate.", "A shell's centre is the mean energy of the middle 80% of its filled states, over all its element's atoms, and its marks are the means around their 10% and 90% points. Its count includes its share of the bonds, so a formally empty shell has one too.", "Energies are from the Fermi level, and states are counted down to −17 eV. A shell may have gaps between its marks, so its centre is a mean and needn't be a level. Weight in a distant band can pull a mark far out, and the centre too.", "Densities of states are of both spins, and are converged to about 5%, except beside narrow peaks and in dips. Those at the Fermi level are averaged over about 0.1 eV, so beside a steep edge they take in its tail.", "The rest of the states lies in shells that aren't named, such as most elements' outer s, or in no orbital, as between the atoms. Most metals' empty p shells aren't projected on, so their neighbours' counts and shares take in part of that weight.", "These states are calculated without spin–orbit coupling, which would split Ta 5d."], "structure": {"cell": {"a": 10.4, "b": 3.252, "c": 6.565, "beta": 108.42}, "sites": [["Ta", "4i", 0.3367, 0, 0.1739], ["Ta", "4i", 0.34, 0, 0.6639], ["Nb", "2a", 0, 0, 0], ["Mo", "2c", 0, 0, 0.5]], "relaxed_in": "r²SCAN", "starting_structure": "a calculated one from the Alexandria database"}, "values": {"filled_shells": {"Ta 5d": {"electrons_per_atom": 3.9, "centre_eV": -1.82, "lower_mark_eV": -3.8, "upper_mark_eV": -0.3}, "Nb 4d": {"electrons_per_atom": 4.4, "centre_eV": -1.74, "lower_mark_eV": -3.8, "upper_mark_eV": -0.3}, "Mo 4d": {"electrons_per_atom": 5.4, "centre_eV": -1.97, "lower_mark_eV": -3.8, "upper_mark_eV": -0.5}}, "states_at_the_fermi_level_per_eV_per_atom": 1.08, "mean_states_per_eV_per_atom_in_ranges_from_the_fermi_level": {"−1.5 to 0 eV": 1.35, "−0.3 to 0 eV": 1.3, "0 to 0.3 eV": 0.96, "0 to 1.5 eV": 0.53}, "shares_at_the_fermi_level_percent": {"Ta 5d": 55, "Nb 4d": 18, "Mo 4d": 12, "the rest": 15}, "states_at_the_fermi_level_per_eV_per_atom_of_its_element": {"Ta 5d": 0.9, "Nb 4d": 1.17, "Mo 4d": 0.76}}, "ground_state": {"method": "r²SCAN", "program": "our DFT code", "energy_above_hull_meV_per_atom": 13, "magnetic_order": "none"}, "notes_on_the_results": {"notes": ["Within 1.5 eV of the Fermi level the density of states, per eV and atom and averaged over about 0.1 eV, is highest (1.54) at −0.40 eV. It stays above half of that from −2.03 to +0.33 eV, which reaches beyond those 1.5 eV. Within 1.5 eV of the Fermi level it is lowest (0.29) at +1.05 eV."]}, "run_times": {"this_property": ["Our DFT code, r²SCAN single point with density of states (6 atoms, 864 k-points, 4,851-point k-mesh for the density of states): 38 s on 16 vCPUs (AMD EPYC)."]}}